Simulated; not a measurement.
{"formula": "Cs6Au2OBr2", "space_group": "C2/m", "property": "electric field gradients and quadrupole couplings", "method": {"name": "r²SCAN+rVV10", "program": "dft", "known_error": "These runs use's own PAW data, which differ from the ground state's."}, "notes": ["The gradients are for atoms at rest. Vzz is the tensor's principal value of largest size. A coupling is the size of eQVzz/h, for the isotope's tabulated quadrupole moment Q (Stone, IAEA, INDC(NDS)-0833, 2021). A site's number counts its element's sites in the structure's order.", "Spin–orbit coupling is left out, which can move the gradients at and beside Au. In our tests it moved some heavy elements' by next to nothing, and Bi's in Bi₂Se₃ by over half.", "The remaining notes are on the crystal's structure and ground state.", "In our tests on compounds of Rh, Ir, Pd, Pt or Au with oxygen or a halogen, the gap in r²SCAN+rVV10 was typically 30 to 50% narrower than HSE06's, which may itself be too wide."], "caution": "Some of these results are doubtful; see the notes after them.", "structure": {"cell": {"a": 8.845, "b": 14.096, "c": 8.408, "beta": 109.71}, "sites": [["Cs", "4i", 0.1827, 0, 0.2829], ["Cs", "8j", 0.2119, 0.1453, 0.7173], ["Au", "4g", 0, 0.1902, 0], ["O", "2c", 0, 0, 0.5], ["Br", "4h", 0, 0.343, 0.5]], "relaxed_in": "r²SCAN+rVV10", "starting_structure": "a calculated one from the Alexandria database"}, "values": {"sites": {"Cs1": {"Vzz_1e21_V_per_m2": -3.91, "asymmetry": 0.21, "isotope": "133Cs", "quadrupole_coupling_size_MHz": 0.324, "highest_NQR_line_MHz": 0.069}, "Cs2": {"Vzz_1e21_V_per_m2": -10.9, "asymmetry": 0.84, "isotope": "133Cs", "quadrupole_coupling_size_MHz": 0.9, "highest_NQR_line_MHz": 0.178}, "Au": {"Vzz_1e21_V_per_m2": -2.11, "asymmetry": 0.22, "Vzz_axis": "at 62° to its shortest bond (to Cs)", "isotope": "197Au", "quadrupole_coupling_size_MHz": 27.9, "highest_NQR_line_MHz": 14.1}, "O": {"Vzz_1e21_V_per_m2": -0.92, "asymmetry": 0.08, "isotope": "17O", "quadrupole_coupling_size_MHz": 0.568, "highest_NQR_line_MHz": 0.17}, "Br": {"Vzz_1e21_V_per_m2": 1.24, "asymmetry": 0.33, "isotope": "79Br", "quadrupole_coupling_size_MHz": 9.25, "highest_NQR_line_MHz": 4.71}}}, "ground_state": {"method": "r²SCAN+rVV10", "program": "dft", "energy_above_hull_meV_per_atom": 97, "magnetic_order": "none"}, "notes_on_the_results": {"notes": ["By Löwdin's projections in the DFT code, Au's d orbitals hold 9.83 electrons, and dxy + dx²−y² − (dxz + dyz)/2 − dz² is −0.01, with z along the axis of Vzz. These counts move charge from anions to cations, so they compare only between sites with like neighbours, and to about 0.03 electron. A positive imbalance makes Vzz more positive, but uneven p orbitals, which aren't counted, often outweigh it.", "The gradient at Au is less sure than the known error says. Those of linear gold(I) were 11 to 38% too small, and those of square-planar gold(III) up to 1.9 mm/s off, most of all where the measured one is near zero.", "Where the asymmetry is near 1, Vzz's sign and axis say little."]}, "run_times": {"this_property": ["r²SCAN+rVV10 single point with electric field gradients (11 atoms, 84 k-points): 49 s on 4 vCPUs (Intel Xeon).", "r²SCAN+rVV10 single point (11 atoms, 84 k-points): 21 s on 16 vCPUs (Intel Xeon).", "Together these used 8.9 vCPU-minutes."]}}